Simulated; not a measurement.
{"formula": "Cs2NaRh3F12", "space_group": "R-3m", "property": "band gap", "method": {"name": "HSE06, without phonons or spin–orbit coupling, but for the values that name the coupling", "program": "dft", "known_error": "In our tests on 13 compounds of Ru, Rh or Os without moments, to which it gave under 2.3 eV, HSE06's gap was always wider than the measured one, by 0.35 eV on average."}, "notes": ["If this gap lies between the filled and the empty d levels of Rh, excitations within that shell can absorb light far below it.", "The change that spin–orbit coupling makes to the gap is from HSE06 made self-consistent with it.", "Coordinates of k are in the reciprocal axes of the conventional cell."], "values": {"band_gap_eV": 3.37, "gap_type": "direct", "valence_top_at": "Γ", "conduction_bottom_at": "Γ", "least_direct_gap_eV": 3.37, "band_gap_with_spin_orbit_eV": 3.19, "least_direct_gap_with_spin_orbit_eV": 3.19}, "structure": {"cell": {"a": 7.354, "c": 18.981}, "sites": [["Cs", "6c", 0, 0, 0.3726], ["Na", "3a", 0, 0, 0], ["Rh", "9d", 0.5, 0, 0.5], ["F", "18h", 0.137, 0.863, 0.1825], ["F", "18h", 0.1483, 0.8517, 0.936]], "relaxed_in": "r²SCAN", "starting_structure": "a calculated one from the Alexandria database"}, "ground_state": {"method": "r²SCAN", "program": "dft", "energy_above_hull_meV_per_atom": 8, "band_gap_eV": 1.54, "magnetic_order": "none"}, "notes_on_the_results": {"notes": ["The valence bands are as high at the zone-boundary point k = (0, 0.5, 1), to within 0.01 eV.", "The remaining notes are on the crystal's structure and ground state.", "The crystal lies 8 meV per atom above another structure of this formula, one built by analogy with a form of Cs₂NaCr₃F₁₂, in space group P2_1/m."]}, "run_times": {"this_property": ["HSE06 single point with band energies (18 atoms, 3×3×3 k-mesh, bands at 3 k-points): 29 s on 16 vCPUs (Intel Xeon).", "r²SCAN+SOC single point with band energies (18 atoms, 3×3×3 k-mesh, with a search for the band edges over many further k-points): 18 s on 16 vCPUs (Intel Xeon).", "HSE06+SOC single point with band energies (18 atoms, 3×3×3 k-mesh, bands at 2 k-points): 2.0 min on 32 vCPUs (Intel Xeon).", "Together these used 77 vCPU-minutes."]}}